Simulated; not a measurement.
{"material": "amorphous SiO₂/largely crystalline HfO₂ with an oxide layer of 75% Ac and 25% Ga", "family": "dipole layers between amorphous silica and largely crystalline hafnia", "design": {"dopant": "Ac", "codopant": "Ga", "share": 25}, "added_cations_1e14_per_cm2": {"Ac": 5.44, "Ga": 1.81}, "method": "Learned potentials made this structure. NEP89 quenched the two films, and PET-MAD relaxed them, and then, with every mass set to 25 u, melted the middle of the stack at 5000 K, held it at 3200 K for 4.5 ps, cooled it to 1400 K in 9 ps and then to 100 K, and relaxed it. r²SCAN at 500 eV (PAW, Γ point, dipole correction) then relaxed it for up to 12 steps, towards 0.12 eV/Å. Atoms tagged 0 stayed where the potentials put them, and those tagged 2 moved as one body. The undoped stacks' and crystalline oxides' values were calculated beforehand in the DFT code, with the same PAW files. A threshold shift is the vacuum step of a blank, which is the same stack with a layer of HfO₂, less this stack's.", "check_against_measurements": "This method missed its check: for six elements, differences between mean shifts were 0.32 V off, where 0.25 was allowed and predicting no change gives 0.44. That supports a large change's direction, and not its size. The other quantities are unchecked. No measured shift was compared for Ac. No measured shift was compared for Ga.", "limits": "There is no silicon channel, gate metal or fixed charge, and the layer was put at the interface by hand. The potentials have no explicit long-range electrostatics. PET-MAD's energies favour large dipoles more than r²SCAN's do, so it probably exaggerates differences between layers. The slab's free faces can set its gap. The melt's height is fixed by an assumed volume for each oxide, which the added thickness mostly repeats.", "note": "This is one small glass. Its step scatters from glass to glass by 0.6 to 1.2 V, depending on the layer, so only the mean of many is a prediction. A state's shares are as the DFT code divides it among the atoms, and another division would give other shares.", "zero_of_the_shifts": "The blank only adds HfO₂ to HfO₂, which should shift nothing, yet its vacuum step lies 0.26 ± 0.05 V from that of the stack with no layer, for an unknown cause. So the zero of these shifts is unsure by about that much, and those from the blank were mostly more negative than the measured ones.", "threshold_shift_of_all_cells_V": {"mean": -0.491, "standard_error": 0.072, "cells": 126, "mean_from_the_stack_with_no_layer": -0.238}, "r2SCAN": {"vacuum_step_hafnia_less_silica_eV": 0.738, "slab_gap_eV": 3.102, "highest_filled_state_shares": {"O": 0.95, "Si": 0.0, "Hf": 0.04, "Ga": 0.0, "Ac": 0.0}, "lowest_empty_state_shares": {"O": 0.6, "Si": 0.38, "Hf": 0.0, "Ga": 0.0, "Ac": 0.01}, "threshold_shift_V": -2.287, "largest_force_left_eV_per_angstrom": 0.087, "dopants": {"Ac": {"effective_coordination_number": 5.51, "oxygen_bond_angstrom": 2.523, "share_of_its_oxygens_on_Si": 0.68, "share_of_its_oxygens_on_Hf": 0.5}, "Ga": {"effective_coordination_number": 4.77, "oxygen_bond_angstrom": 1.933, "share_of_its_oxygens_on_Si": 0.3, "share_of_its_oxygens_on_Hf": 0.7}}, "Si_O_Si_bridges": 38, "oxygens_on_one_Si": 19, "O_O_bonds": 0}, "structure_from_the_learned_potentials": {"cell_angstrom": [10.5, 10.5, 30.0], "elements": "O O Si O O O O O O O Si O O O Si Si O O Si Si O O Si Si O O Si O Si Si O Si Si Si Si Si O Si Si O Si O Si O O O O O Si O O O O O O Si O O O O O O O Si O O Si O O O O O Hf O O Hf O O O O O Hf Hf Hf O Hf O O O O Hf O O O Hf O O Hf Hf O O O O O O O Hf O O O Hf Hf Hf O O O O O O O O Hf O O O Hf Hf Hf O Hf O Hf O O Hf O O O O Hf Hf Hf O O Ga O Ac O Ac O O Ac Ga O O O O Ac O O Ac O O Ac", "tags": "01011101001011010000100101111100011100000000010100001111011111011111100021121221221111222221221111221121121221112112212122112112122221121122122111111111111111111111", "positions_angstrom": [[8.918, 8.432, 8.555], [3.293, 0.123, 12.634], [9.775, 1.052, 7.321], [8.221, 10.408, 10.186], [0.21, 9.586, 13.428], [7.174, 8.283, 10.925], [4.837, 8.443, 8.153], [5.941, 1.48, 14.561], [6.283, 1.078, 8.769], [0.777, 1.049, 6.734], [3.944, 9.144, 17.178], [5.702, 6.305, 5.724], [0.687, 0.245, 11.153], [4.726, 6.425, 10.102], [7.134, 6.383, 6.597], [3.341, 9.438, 11.606], [3.78, 4.45, 5.469], [2.109, 9.531, 5.609], [1.842, 8.138, 6.45], [5.511, 2.351, 8.123], [6.669, 9.492, 13.416], [2.535, 3.349, 7.423], [4.111, 5.93, 6.12], [8.62, 3.464, 10.639], [6.579, 3.515, 7.9], [3.629, 5.355, 12.253], [0.354, 1.459, 10.165], [3.207, 10.447, 19.161], [7.052, 0.386, 14.3], [8.544, 8.829, 10.106], [4.159, 5.885, 7.744], [8.142, 3.76, 7.622], [2.794, 3.078, 8.992], [2.045, 3.557, 15.313], [3.675, 5.397, 10.724], [0.489, 9.296, 11.868], [8.94, 2.442, 7.022], [2.239, 0.499, 6.307], [9.228, 8.556, 6.964], [8.087, 7.658, 6.195], [5.133, 6.892, 8.587], [8.111, 5.044, 6.597], [3.501, 2.99, 6.158], [4.367, 2.756, 9.192], [4.866, 2.257, 6.649], [10.027, 2.605, 10.968], [2.849, 6.98, 5.801], [8.564, 6.0, 17.149], [3.508, 9.333, 8.482], [3.264, 0.193, 7.588], [6.653, 6.576, 8.139], [2.259, 8.384, 8.019], [9.827, 8.496, 11.06], [1.959, 8.526, 11.77], [1.39, 2.783, 14.001], [6.166, 9.187, 11.888], [0.204, 7.961, 6.507], [2.695, 4.525, 9.841], [7.409, 2.356, 10.728], [6.34, 5.514, 15.811], [4.674, 8.484, 11.996], [3.323, 5.413, 18.993], [8.663, 4.085, 9.133], [6.96, 0.9, 10.224], [3.464, 9.754, 10.02], [8.534, 4.395, 11.908], [7.874, 5.01, 16.02], [1.767, 2.072, 9.659], [2.782, 2.327, 16.103], [9.102, 10.183, 6.712], [2.8, 1.732, 5.376], [9.939, 0.973, 8.941], [10.325, 7.952, 24.197], [5.122, 2.549, 20.69], [6.264, 2.47, 18.338], [6.824, 2.704, 24.2], [1.627, 5.11, 20.909], [1.577, 3.997, 24.572], [3.324, 1.229, 22.81], [1.502, 10.319, 21.005], [10.323, 9.203, 22.614], [3.324, 2.703, 24.198], [5.036, 1.031, 19.212], [10.198, 9.092, 20.48], [8.495, 2.697, 20.154], [8.543, 6.371, 19.341], [8.575, 1.558, 24.624], [3.324, 6.48, 22.812], [6.826, 6.479, 22.811], [8.573, 9.247, 24.572], [8.575, 5.366, 23.099], [8.559, 7.769, 20.824], [10.325, 6.481, 22.808], [1.573, 1.556, 24.622], [1.652, 1.299, 19.45], [0.75, 4.312, 15.944], [2.392, 9.406, 16.678], [10.343, 3.786, 20.446], [3.325, 7.953, 24.199], [5.074, 1.557, 24.623], [3.312, 2.449, 18.926], [4.788, 0.043, 17.198], [10.324, 1.23, 22.811], [6.739, 5.167, 19.063], [9.664, 8.268, 15.804], [5.075, 6.807, 24.624], [5.09, 6.438, 19.41], [6.824, 9.202, 22.615], [10.324, 3.954, 22.617], [8.627, 10.315, 20.924], [6.899, 9.085, 20.503], [0.095, 6.24, 15.824], [6.826, 7.952, 24.199], [6.82, 10.393, 18.966], [7.685, 10.214, 15.681], [5.07, 3.997, 24.572], [8.571, 3.999, 24.574], [1.175, 7.005, 17.37], [6.825, 1.23, 22.812], [5.023, 5.094, 20.965], [8.577, 6.806, 24.624], [5.074, 0.116, 23.099], [5.102, 10.322, 20.924], [1.603, 2.608, 20.927], [3.324, 3.953, 22.614], [3.325, 3.812, 20.494], [6.787, 3.685, 20.477], [1.573, 0.117, 23.096], [5.02, 7.797, 20.823], [5.074, 5.367, 23.099], [5.074, 9.247, 24.572], [8.573, 0.118, 23.099], [6.824, 3.952, 22.616], [1.332, 6.743, 14.45], [3.295, 8.99, 20.508], [1.572, 9.247, 24.57], [10.356, 5.392, 19.145], [8.553, 5.071, 20.964], [3.325, 9.201, 22.614], [10.325, 2.703, 24.2], [0.443, 8.984, 17.312], [1.574, 5.367, 23.099], [1.573, 6.806, 24.624], [3.33, 4.552, 15.125], [9.486, 9.961, 14.797], [7.952, 3.392, 16.147], [8.592, 1.5, 18.063], [1.581, 7.895, 20.075], [3.57, 6.707, 14.29], [4.631, 8.218, 15.976], [8.91, 5.397, 14.788], [5.211, 3.046, 16.272], [1.569, 6.23, 19.196], [4.022, 8.131, 18.492], [9.58, 8.158, 18.622], [0.191, 2.566, 18.791], [8.521, 0.881, 13.723], [2.226, 0.493, 14.697], [5.924, 0.156, 11.223], [0.055, 0.242, 16.064], [7.043, 8.073, 16.581], [0.204, 10.366, 18.8], [6.792, 7.649, 18.89], [9.469, 3.224, 13.751]]}, "structure_after_r2SCAN": {"cell_angstrom": [10.5, 10.5, 30.0], "elements": "O O Si O O O O O O O Si O O O Si Si O O Si Si O O Si Si O O Si O Si Si O Si Si Si Si Si O Si Si O Si O Si O O O O O Si O O O O O O Si O O O O O O O Si O O Si O O O O O Hf O O Hf O O O O O Hf Hf Hf O Hf O O O O Hf O O O Hf O O Hf Hf O O O O O O O Hf O O O Hf Hf Hf O O O O O O O O Hf O O O Hf Hf Hf O Hf O Hf O O Hf O O O O Hf Hf Hf O O Ga O Ac O Ac O O Ac Ga O O O O Ac O O Ac O O Ac", "tags": "01011101001011010000100101111100011100000000010100001111011111011111100021121221221111222221221111221121121221112112212122112112122221121122122111111111111111111111", "positions_angstrom": [[8.918, 8.432, 8.555], [3.25, 0.047, 12.62], [9.775, 1.052, 7.321], [8.22, 10.39, 10.157], [0.228, 9.55, 13.381], [7.159, 8.261, 10.885], [4.837, 8.443, 8.153], [5.882, 1.408, 14.453], [6.283, 1.078, 8.769], [0.777, 1.049, 6.734], [3.813, 9.113, 17.126], [5.702, 6.305, 5.724], [0.704, 0.179, 11.078], [4.711, 6.414, 10.079], [7.134, 6.383, 6.597], [3.326, 9.38, 11.588], [3.78, 4.45, 5.469], [2.109, 9.531, 5.609], [1.842, 8.138, 6.45], [5.511, 2.351, 8.123], [6.66, 9.411, 13.393], [2.535, 3.349, 7.423], [4.111, 5.93, 6.12], [8.636, 3.454, 10.648], [6.579, 3.515, 7.9], [3.673, 5.284, 12.237], [0.366, 1.441, 10.171], [3.02, 10.376, 19.099], [7.024, 0.342, 14.246], [8.538, 8.811, 10.117], [4.159, 5.885, 7.744], [8.142, 3.76, 7.622], [2.794, 3.078, 8.992], [1.936, 3.48, 15.249], [3.676, 5.373, 10.72], [0.508, 9.246, 11.835], [8.94, 2.442, 7.022], [2.239, 0.499, 6.307], [9.228, 8.556, 6.964], [8.087, 7.658, 6.195], [5.133, 6.892, 8.587], [8.111, 5.044, 6.597], [3.501, 2.99, 6.158], [4.367, 2.756, 9.192], [4.866, 2.257, 6.649], [10.038, 2.587, 10.946], [2.849, 6.98, 5.801], [8.388, 5.937, 17.09], [3.508, 9.333, 8.482], [3.264, 0.193, 7.588], [6.653, 6.576, 8.139], [2.259, 8.384, 8.019], [9.819, 8.459, 11.043], [1.954, 8.451, 11.673], [1.342, 2.658, 13.948], [6.15, 9.15, 11.87], [0.204, 7.961, 6.507], [2.696, 4.531, 9.801], [7.42, 2.346, 10.699], [6.175, 5.481, 15.711], [4.668, 8.439, 11.939], [3.129, 5.361, 18.914], [8.663, 4.085, 9.133], [6.966, 0.888, 10.231], [3.472, 9.753, 10.005], [8.538, 4.4, 11.887], [7.712, 4.986, 15.928], [1.766, 2.056, 9.623], [2.619, 2.301, 16.14], [9.102, 10.183, 6.712], [2.8, 1.732, 5.376], [9.939, 0.973, 8.941], [10.126, 7.842, 24.109], [4.917, 2.442, 20.655], [6.116, 2.411, 18.359], [6.626, 2.594, 24.112], [1.435, 5.034, 20.828], [1.379, 3.887, 24.483], [3.126, 1.119, 22.722], [1.309, 10.227, 20.926], [10.124, 9.093, 22.526], [3.126, 2.593, 24.109], [4.842, 0.961, 19.159], [9.997, 9.007, 20.389], [8.318, 2.6, 20.131], [8.346, 6.274, 19.262], [8.376, 1.448, 24.536], [3.126, 6.37, 22.724], [6.627, 6.369, 22.723], [8.374, 9.137, 24.484], [8.376, 5.256, 23.011], [8.39, 7.673, 20.748], [10.127, 6.371, 22.72], [1.375, 1.446, 24.534], [1.466, 1.236, 19.38], [0.594, 4.255, 15.767], [2.247, 9.247, 16.649], [10.136, 3.694, 20.373], [3.126, 7.843, 24.111], [4.876, 1.447, 24.535], [3.133, 2.38, 18.876], [4.53, 0.087, 17.096], [10.126, 1.12, 22.723], [6.543, 5.086, 18.983], [9.554, 8.2, 15.685], [4.877, 6.697, 24.536], [4.906, 6.356, 19.341], [6.625, 9.092, 22.527], [10.125, 3.844, 22.529], [8.425, 10.226, 20.815], [6.704, 8.984, 20.413], [-0.027, 6.207, 15.68], [6.627, 7.842, 24.11], [6.593, 10.264, 18.849], [7.656, 10.223, 15.648], [4.872, 3.887, 24.484], [8.373, 3.889, 24.486], [0.965, 6.892, 17.303], [6.626, 1.12, 22.724], [4.832, 4.99, 20.875], [8.378, 6.696, 24.536], [4.876, 0.006, 23.011], [4.912, 10.219, 20.839], [1.407, 2.529, 20.863], [3.126, 3.843, 22.526], [3.133, 3.732, 20.416], [6.583, 3.576, 20.364], [1.375, 0.007, 23.008], [4.812, 7.688, 20.772], [4.876, 5.257, 23.011], [4.875, 9.137, 24.484], [8.375, 0.008, 23.01], [6.626, 3.842, 22.528], [1.263, 6.719, 14.38], [3.103, 8.903, 20.42], [1.374, 9.137, 24.482], [10.158, 5.304, 19.08], [8.349, 4.976, 20.881], [3.126, 9.091, 22.526], [10.126, 2.593, 24.112], [0.3, 8.895, 17.259], [1.375, 5.257, 23.011], [1.375, 6.696, 24.536], [3.224, 4.464, 15.074], [9.448, 9.896, 14.713], [7.803, 3.36, 16.038], [8.429, 1.37, 18.054], [1.379, 7.828, 19.932], [3.561, 6.635, 14.307], [4.561, 8.256, 15.917], [8.755, 5.399, 14.709], [5.101, 2.979, 16.197], [1.367, 6.134, 19.104], [3.911, 8.102, 18.43], [9.339, 8.117, 18.509], [0.008, 2.497, 18.726], [8.486, 0.8, 13.621], [2.233, 0.409, 14.747], [5.934, 0.131, 11.214], [-0.009, 0.145, 16.014], [6.972, 8.071, 16.553], [0.034, 10.286, 18.73], [6.609, 7.549, 18.847], [9.431, 3.195, 13.797]]}, "run_times": ["melt and quench of 2 cells with the learned potential PET-MAD, 64 runs (164 atoms): 3,773 to 7,438 s each on 4 vCPUs (AMD EPYC).", "r²SCAN relaxation, 128 runs (164 atoms): 340 to 8,489 s each on 16 vCPUs (AMD EPYC, Intel Xeon).", "HSE06 single point, 4 runs (164 atoms): 819 to 1,460 s each on 16 vCPUs (AMD EPYC)."]}